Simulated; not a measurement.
{"formula": "Mg3NbRh4", "space_group": "I4/mmm", "property": "relaxed structure and formation energy", "method": {"name": "r²SCAN", "program": "dft", "known_error": "On alloys and other crystals with few anions or none in our tests, it missed measured formation enthalpies by 0.05 eV per atom and volumes by 1.5% on average. Its competing phases and elements may have used any of our builds. Put on one zero, their energies agreed within 0.13 meV per atom in nine of ten, but about one magnetic run in fifty ended in another state."}, "notes": ["A learned potential took the relaxation's first steps, and DFT finished it. No distortion of lower symmetry was looked for, except any that an order of spins or orbitals brings, so the crystal may be unstable against one.", "The hull is built from a list of measured and predicted phases of these elements, in the same method. Most of those were relaxed by a learned potential and then loosely by DFT, which in a few left the potential's cell as it was.", "In our tests the cohesive energies of 22 transition metals missed by 0.4 eV per atom on average, and a compound carries its elements' errors in proportion.", "The states at the Fermi level are averaged over about 0.1 eV.", "A label such as Mg1 counts that element's sites, in the structure's order.", "The formation energy is relative to hcp Mg, bcc Nb and fcc Rh."], "caution": "Some of these results are doubtful; see the notes after them.", "structure": {"cell": {"a": 4.383, "c": 12.46}, "sites": [["Mg", "2a", 0, 0, 0], ["Mg", "4e", 0, 0, 0.2467], ["Nb", "2b", 0, 0, 0.5], ["Rh", "8g", 0, 0.5, 0.1222]], "relaxed_in": "r²SCAN", "before_relaxation": {"source": "a guess, made by putting other elements into another crystal's structure, and relaxing or resizing it with learned potentials", "space_group": "I4/mmm", "cell": {"a": 4.396, "c": 12.43}, "sites": [["Mg", "2a", 0, 0, 0], ["Mg", "4e", 0, 0, 0.2465], ["Nb", "2b", 0, 0, 0.5], ["Rh", "8g", 0, 0.5, 0.121]]}}, "values": {"formation_energy_eV_per_atom": -0.617, "energy_above_hull_meV_per_atom": 0, "cohesive_energy_eV_per_atom": 4.78, "band_gap_eV": 0.0, "states_at_fermi_level_per_eV_per_atom": 0.29, "unenhanced_sommerfeld_coefficient_mJ_per_K2_per_mol_of_atoms": 0.68, "density_g_per_cm3": 8.01, "volume_Å3_per_atom": 14.96, "magnetic_order": "none", "dimensions_of_bonding": 3, "is_polar": false, "nearest_neighbours_Å": {"Mg–Rh": 2.67, "Nb–Rh": 2.67}, "neighbours": {"Mg1": "8 Rh at 2.67 Å, 2 Mg at 3.07 Å and 4 Nb at 3.10 Å", "Mg2": "8 Rh (4 at 2.69 and 4 at 2.73 Å), 5 Mg (1 at 3.07 and 4 at 3.10 Å) and 1 Nb at 3.16 Å", "Nb": "8 Rh at 2.67 Å and 6 Mg (4 at 3.10 and 2 at 3.16 Å)", "Rh": "6 Mg (2 at 2.67, 2 at 2.69 and 2 at 2.73 Å), 2 Nb at 2.67 Å and 6 Rh (1 at 3.05, 4 at 3.10 and 1 at 3.18 Å)"}, "lowest_mixture_of_other_formulas": [{"formula": "Mg5NbRh6", "space_group": "Cmmm", "share_of_atoms": 0.5, "formation_energy_eV_per_atom": -0.588, "structure_is_from": "Alexandria"}, {"formula": "Mg2NbRh3", "space_group": "P-3m1", "share_of_atoms": 0.5, "formation_energy_eV_per_atom": -0.604, "structure_is_by_analogy": true}], "energy_above_that_mixture_meV_per_atom": -21}, "notes_on_the_results": {"notes": ["Learned potentials relaxed some other structures of this formula and put them higher, and DFT didn't calculate them, so one may still be lower. The nearest is in space group Pmmm, and is estimated to lie about 45 meV per atom higher.", "The relaxed crystal is itself among the listed phases, one built by analogy with a form of Mg₃Rh₄As.", "No lower state came from starting with parallel or opposed spins."]}, "run_times": {"relaxation_and_ground_state": ["The learned potential PET-MAD, first guess at the structure, which DFT may not use (8 atoms): 17 s on 4 vCPUs (AMD EPYC).", "r²SCAN single point, 8 runs: from 6 s (8 atoms, 256 k-points, light settings) to 17 s (16 atoms, 128 k-points, spin-polarised, light settings) on 4 vCPUs (AMD EPYC), summing to 79 s.", "r²SCAN single point, 2 runs (16 atoms, spin-polarised, light settings): 10 s (128 k-points) and 12 s (144 k-points) on 16 vCPUs (AMD EPYC).", "r²SCAN relaxation (8 atoms, 288 k-points, 5 steps): 12 s on 4 vCPUs (AMD EPYC).", "r²SCAN relaxation (8 atoms, 800 k-points, 4 steps): 7 s on 16 vCPUs (AMD EPYC).", "r²SCAN single point with band energies (8 atoms, 400 k-points, bands at 172 k-points): 16 s on 4 vCPUs (AMD EPYC).", "Together these used 16 vCPU-minutes."]}}